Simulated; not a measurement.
{"formula": "CaMnO3", "space_group": "Cmcm", "property": "Bader charges", "method": {"name": "r²SCAN+U (U = 1.7 eV on Mn), with Bader's analysis of the density", "program": "our DFT code", "known_error": "In our tests on over 100 crystals, our DFT code's and VASP's mean charges of an element differed by 0.01 e in the median, and by about 0.3 e at most, in perchlorates, where our DFT code's match a calculation with all the electrons."}, "notes": ["A Bader charge is not an oxidation state: in a salt it's usually smaller, and in an alloy it also counts how the atoms share the space.", "Our own script averages the atoms' charges, and gives any maximum of the density on a bond between two like atoms of a non-metal or metalloid to those atoms.", "The remaining notes are on the crystal's structure and ground state.", "In our tests on oxides, the gap in r²SCAN with a U missed measured ones by 0.5 eV on average, and was about as often too wide as too narrow.", "r²SCAN+U can choose the wrong magnetic order, or give one to a crystal that really has none."], "caution": "The crystal's structure or ground state is in some doubt; see the notes after the results.", "structure": {"cell": {"a": 2.936, "b": 9.818, "c": 7.163}, "sites": [["Ca", "4c", 0, 0.2568, 0.25], ["Mn", "4a", 0, 0, 0], ["O", "4c", 0, 0.9361, 0.25], ["O", "8f", 0, 0.3755, 0.548]], "relaxed_in": "r²SCAN+U (U = 1.7 eV on Mn)", "starting_structure": "a calculated one from the Open Quantum Materials Database"}, "values": {"mean_charges_e": {"Ca": 1.57, "Mn": 1.99, "O": -1.19}, "mean_basin_volumes_Å3": {"Ca": 10.5, "Mn": 6.8, "O": 11.4}}, "ground_state": {"method": "r²SCAN+U", "program": "our DFT code", "energy_above_hull_meV_per_atom": 44, "magnetic_order": "ferromagnetic"}, "notes_on_the_results": {"notes": ["The remaining notes are on the crystal's structure and ground state.", "Another structure of this formula, one from the Materials Project in space group Pnma, lies 32 meV per atom below the crystal."]}, "run_times": {"this_property": ["Our DFT code, r²SCAN+U single point with Bader charges (10 atoms, 432 k-points, spin-polarised): 77 s on 4 vCPUs (Intel Xeon)."]}}